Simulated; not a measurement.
{"formula": "LiFe(CO3)(SO4)", "space_group": "P2_1", "property": "band gap", "method": {"name": "HSE06, without phonons or spin–orbit coupling", "program": "dft", "known_error": "In our tests on 44 magnetic insulators of 3d metals, HSE06 missed the measured gap, mostly an edge of absorption, by 0.7 eV on average, and was usually too wide."}, "notes": ["Whether the gap is direct is judged in the zone of the magnetic cell, which is twice as large as the crystal's primitive cell and folds its bands.", "Excitations within a partly filled d shell can absorb light far below this gap.", "The remaining notes are on the crystal's structure and ground state.", "r²SCAN+U can choose the wrong magnetic order, or give one to a crystal that really has none."], "structure": {"cell": {"a": 5.287, "b": 6.369, "c": 9.453, "beta": 92.51}, "sites": [["Li", "2a", 0.2429, 0, 0.1135], ["Fe", "2a", 0.2824, 0.6245, 0.6503], ["C", "2a", 0.2319, 0.6762, 0.9025], ["S", "2a", 0.2278, 0.1258, 0.561], ["O", "2a", 0.0468, 0.6282, 0.4783], ["O", "2a", 0.0441, 0.6354, 0.81], ["O", "2a", 0.2011, 0.7403, 0.0232], ["O", "2a", 0.2909, 0.9413, 0.6482], ["O", "2a", 0.2932, 0.3108, 0.6487], ["O", "2a", 0.3687, 0.1252, 0.4298], ["O", "2a", 0.4515, 0.6457, 0.8467]], "relaxed_in": "r²SCAN+U (U = 2.5 eV on Fe)", "starting_structure": "a calculated one from the Alexandria database"}, "values": {"band_gap_eV": 3.33, "gap_type": "direct", "least_direct_gap_eV": 3.33, "sizes_of_the_largest_moments_within_atomic_spheres_μB": {"Fe": 4.06, "O": 0.1}}, "ground_state": {"method": "r²SCAN+U", "program": "dft", "energy_above_hull_meV_per_atom": 64, "band_gap_eV": 2.19, "magnetic_order": "antiferromagnetic"}, "run_times": {"this_property": ["HSE06 single point with band energies (44 atoms, 18 k-points, bands at 8 k-points, spin-polarised): 3.8 min on 32 vCPUs (Intel Xeon)."]}}